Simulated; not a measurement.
{"formula": "Na2Ni3Se4", "space_group": "Fmmm", "property": "electric field gradients and quadrupole couplings", "method": {"name": "r²SCAN", "program": "our DFT code", "known_error": "In our tests on 74 crystals, 83 quadrupole couplings of various elements lay typically 10% from the measured ones, and within 25% four times in five, though small ones can be far off."}, "notes": ["The gradients are for atoms at rest. Vzz is the tensor's principal value of largest size. A coupling is the size of eQVzz/h, for the isotope's tabulated quadrupole moment Q (Stone, IAEA, INDC(NDS)-0833, 2021). A site's number counts its element's sites in the structure's order."], "caution": "Some of these results are doubtful; see the notes after them.", "values": {"sites": {"Na": {"Vzz_1e21_V_per_m2": 0.33, "asymmetry": 0.52, "Vzz_axis": "along c (towards a neighbouring Na)", "isotope": "23Na", "quadrupole_coupling_size_MHz": 0.82, "highest_NQR_line_MHz": 0.428}, "Ni1": {"Vzz_1e21_V_per_m2": 7.09, "asymmetry": 0.99, "isotope": "61Ni", "quadrupole_coupling_size_MHz": 27.8, "highest_NQR_line_MHz": 16.0}, "Ni2": {"Vzz_1e21_V_per_m2": -12.6, "asymmetry": 0.41, "isotope": "61Ni", "quadrupole_coupling_size_MHz": 49.2, "highest_NQR_line_MHz": 25.2}, "Se": {"Vzz_1e21_V_per_m2": -4.0, "asymmetry": 0.13}}}, "structure": {"cell": {"a": 5.538, "b": 10.924, "c": 12.112}, "sites": [["Na", "8i", 0, 0, 0.3559], ["Ni", "4a", 0, 0, 0], ["Ni", "8e", 0.25, 0.25, 0], ["Se", "16m", 0, 0.1555, 0.1284]], "relaxed_in": "r²SCAN", "starting_structure": "a calculated one, made by putting other elements into a structure from the Materials Project or the Crystallography Open Database and relaxing it with the learned potential PET-OMat"}, "ground_state": {"method": "r²SCAN", "program": "our DFT code", "energy_above_hull_meV_per_atom": 34, "magnetic_order": "none"}, "notes_on_the_results": {"notes": ["The gradient at Ni1 and Ni2 is less sure than the known error says. In our repeats of gradients over 0.3 × 10²¹ V/m² that passed our other checks, our DFT code's and VASP's sizes differed by over a quarter at 17 of 48 sites of Ni and 12 of 44 of Ir, against 4% of all others.", "Where the asymmetry is near 1, Vzz's sign and axis say little.", "The remaining notes are on the crystal's structure and ground state.", "In r²SCAN, a gap as narrow as this crystal's is often half the real one, or less."]}, "run_times": {"this_property": ["Our DFT code, r²SCAN single point with electric field gradients (9 atoms, 240 k-points): 10 s on 4 vCPUs (AMD EPYC)."]}}